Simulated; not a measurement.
{"title": "On fluorinated α-Al₂O₃(0001), with 10.2 F per nm², one Al atom takes 1 hfac in exchange for the surface's halide", "sort": "ligand exchange", "process": "A model of a step in thermal atomic layer etching. Materials and reagents are varied systematically, so this pair needn't be a known or workable etch.", "surface": "fluorinated α-Al₂O₃(0001), with 10.2 F per nm². The reacting atom is one of the top Al atoms, chosen for its bonds to F. As prepared it has 2 O and 2 F as neighbours, of which 1 F is terminal. But the starting surface here is a rebuilt form that a search found, 0.97 eV below the prepared one in r²SCAN+rVV10, in which the Al atom has moved 5.5 Å and has 3 F and 3 O as neighbours.", "notation": "Each energy is that of its equation's right side less the left, so it's negative where energy is released. What isn't in square brackets is a gas. hfac is hexafluoroacetylacetonate.", "series": [{"series": "On fluorides and fluorinated surfaces, a metal atom takes 1 hfac in exchange for the surface's halide", "what_changes": "the surface", "here": "fluorinated α-Al₂O₃(0001), with 10.2 F per nm²"}, {"series": "On surfaces of Al₂O₃ that end in a halide, a metal atom takes 1 hfac in exchange for the surface's halide", "what_changes": "the face or the site", "here": "fluorinated α-Al₂O₃(0001), with 10.2 F per nm²"}, {"series": "On fluorinated α-Al₂O₃(0001), with 10.2 F per nm², one Al atom takes 1 of an anionic ligand in exchange for the surface's halide", "what_changes": "the ligand", "here": "hfac"}, {"series": "On fluorinated α-Al₂O₃(0001), with 10.2 F per nm², one Al atom takes one hfac after another", "what_changes": "their number", "here": 1}], "method": {"slab": "The slab was cut from the bulk crystal, with 4 Al–O₃–Al layers, of which the lowest is held. Some of the top layer's O were each exchanged for two F, at places that were sought with the learned potential PET-MAD and ranked in r²SCAN+rVV10. Its back has the same ending, which is held too. For this record DFT relaxed all but the 42 held atoms of the slab's 154 (Al₅₆O₇₀F₂₈), in a periodic cell of 12.58 by 12.58 Å at 120° (1.37 nm²) that is 30 Å high.", "dft": "Plane-wave PAW DFT in our DFT code, with a cutoff of 570 eV (around which the plane waves fade out), the Γ point alone, Gaussian smearing of 0.02 eV and a dipole correction. Each gas is one molecule in a box, at the same cutoff. Structures were converged on r²SCAN+rVV10's own forces, to 0.03 eV/Å unless a doubt says otherwise, by our optimiser, in which a learned potential only chooses the next point. Each energy is then a single point with a search for lower electronic states, magnetic ones included. The values in HSE06-D3(BJ), rev-vdW-DF2, RPBE and ωB97M-V are such single points on r²SCAN+rVV10's structures, and not those methods' own minima or saddles. RPBE has no dispersion term, so can put a state that dispersion binds, as it does a large adsorbed molecule, far too high.", "search": "Each changed surface was searched with the potential PET-MAD-S 1.6, learned from r²SCAN without spin, with D3(BJ) added, in 528 to 672 relaxations from random starts, short hot dynamics, ligands placed anew and hops of anions. Only forms in which every ligand is whole and bonded to the reacting atom, and no other metal atom has moved by over 1.6 Å, were counted. Those counts include a deeper search, from new starts and with more moves of anions, for the starting surface, the surface with 1 hfac on its Al atom and 1 F fewer and the surface without its Al atom and 3 F. The prepared surface stays the start unless DFT puts another form over 0.1 eV lower. A further search began from a form of the state before that DFT had relaxed. The vacancy was also searched without the limit on moves, which found nothing over 0.1 eV below the given form. More starts were then made from these states' forms and their relatives' (with other ligands, or more or fewer, on this slab or a like one), and most were first relaxed and ranked with a second learned potential. Such a start led DFT to the given form of [the starting surface] and [the surface without its Al atom and 3 F]. This record's counts and times leave out that ranking, and the starts that weren't kept. Molecules' shapes and spins were searched with the learned potential OrbMol-v2. DFT relaxed the lowest one or few of each, and its own lowest is given. A lower form may exist."}, "known_errors": ["This sort missed our check against the temperatures at which chlorosilanes and TiCl₄ begin to etch fluoride powders, which tests only an order. Over 17 cases, the energy of an atom's whole removal from one flat face in r²SCAN+rVV10 put 28 of 38 like pairs (74%) in the measured order, where the mark was 75% and chance gives 50%. Those cases rest on seven slabs, and no other ligand or sort of surface was tested.", "A search with twice the effort and another seed led DFT to a form of one of the changed surfaces over 0.1 eV lower in 11 of 46 repeated cases (by up to 1.33 eV). Those repeats were made without any deeper search. On halides, slabs with 1.5 to 2.1 times the atoms changed 12 cases' energies by 0.076 eV on average (2.1% of their mean size), and by at most 0.22. VASP, on the same structures and where it found the same total moments, changed 26 cases' energies by 0.035 eV on average (1.3% of their mean size), and by at most 0.18. A finer k-mesh changed 24 cases' energies by 0.007 eV on average (0.2% of their mean size), and by at most 0.08.", "With two or more ligands on the atom, one search alone can miss a far lower form. ", "Molecules and crystals passed our check of the changes between like cases, against measured or tabulated enthalpies, which include the vibrations that these energies lack. r²SCAN+rVV10's mean errors, with their shares of the enthalpies' mean size, were 0.17 eV (5%) for 19 sublimations of halides, 0.10 eV (9%) for 13 gaseous dimers and adducts, 0.31 eV (33%) for 9 gas reactions that each exchange two to four F for Cl (half of it from InF₃ alone) and 0.33 eV (35%) for 4 reactions that form gaseous acetylacetonates. In the first two groups its values mostly lie above the enthalpies. On r²SCAN+rVV10's structures the four shares were 4, 8, 50 and 52% in HSE06-D3(BJ); 11, 10, 39 and 46% in rev-vdW-DF2; 43, 42, 41 and 53% in RPBE; 4, 5, 35 and 24% in ωB97M-V.", "Energies are electronic ones, extrapolated to no smearing, with no zero-point, thermal or entropy terms and no spin–orbit coupling. They hold for this slab and coverage, and the slab's size wasn't varied for this case.", "These are differences between minima. No barrier was calculated, nor any decomposition of the ligands, and each gas is the one written molecule, though some would condense or form larger ones."], "values": [{"quantity": "energy to take up the last ligand from its acid", "definition": "[the starting surface] + Hhfac → [the surface with 1 hfac on its Al atom and 1 F fewer] + HF", "eV": {"r²SCAN+rVV10": -0.87, "HSE06-D3(BJ)": -0.85, "rev-vdW-DF2": -0.68, "RPBE": 0.12, "ωB97M-V": -0.92}, "agreement": "The 4 methods with dispersion agree on the sign, and span 0.24 eV, or 28% of r²SCAN+rVV10's value. RPBE, without dispersion, has the opposite sign to r²SCAN+rVV10."}, {"quantity": "energy for the atom to leave with its ligands", "definition": "[the surface with 1 hfac on its Al atom and 1 F fewer] → [the surface without its Al atom and 3 F] + AlF₂(hfac)", "eV": {"r²SCAN+rVV10": 4.37, "HSE06-D3(BJ)": 4.21, "rev-vdW-DF2": 3.77, "RPBE": 2.09, "ωB97M-V": 4.29}, "agreement": "The 4 methods with dispersion agree on the sign, and span 0.60 eV, or 14% of r²SCAN+rVV10's value. RPBE, without dispersion, has the same sign as r²SCAN+rVV10."}, {"quantity": "energy for the atom to leave as its plain halide", "definition": "[the starting surface] → [the surface without its Al atom and 3 F] + AlF₃", "eV": {"r²SCAN+rVV10": 4.46, "HSE06-D3(BJ)": 4.29, "rev-vdW-DF2": 3.89, "RPBE": 2.86, "ωB97M-V": 4.3}, "agreement": "The 4 methods with dispersion agree on the sign, and span 0.57 eV, or 13% of r²SCAN+rVV10's value. RPBE, without dispersion, has the same sign as r²SCAN+rVV10."}, {"quantity": "energy of the whole removal from this site", "definition": "[the starting surface] + Hhfac → [the surface without its Al atom and 3 F] + AlF₂(hfac) + HF", "eV": {"r²SCAN+rVV10": 3.51, "HSE06-D3(BJ)": 3.35, "rev-vdW-DF2": 3.08, "RPBE": 2.21, "ωB97M-V": 3.37}, "agreement": "The 4 methods with dispersion agree on the sign, and span 0.43 eV, or 12% of r²SCAN+rVV10's value. RPBE, without dispersion, has the same sign as r²SCAN+rVV10."}], "notes": ["With 1 hfac, 1 of the surface's own F has gone to a new site, and that state's energy includes this, on which the methods can differ much."], "states": {"about": "All of these are r²SCAN+rVV10's, unless a key names another method. An atom's number is its place in the cell, and a bonded neighbour is any atom within about 1.3 times the sum of the covalent radii. A slab's gap and edges are those of the whole thin slab at its k-points, surface states and underside included, so they aren't the material's own. Where a molecule has no bound empty level, its LUMO is a state of its box. The dipole is the whole cell's, and is positive where its positive end is on top. Numbers differ from state to state. Positions are those of the reacting atom, its ligands and their bonded neighbours, or of the atoms around a vacancy, with the vacuum along +z.", "each": [{"state": "the starting surface", "formula": "Al₅₆O₇₀F₂₈", "other_starts_relaxed_by_dft_lie_higher_by_eV": [0.2, 0.27, 0.4, 0.97], "bonded_neighbours_Å": {"Al144": "F136 1.73, F149 1.85, F150 1.91, O127 1.89, O125 1.92, O121 1.93"}, "bonds_that_tie_it_to_the_surface_Å": {"Al144": [1.73, 1.85, 1.89, 1.91, 1.92, 1.93]}, "bader_charges_e": {"Al144": 2.62}, "gap_eV": {"r²SCAN+rVV10": 5.84, "HSE06-D3(BJ)": 6.89}, "band_edges_from_the_vacuum_eV": {"r²SCAN+rVV10": {"highest_filled": -8.89, "lowest_empty": -3.05}, "HSE06-D3(BJ)": {"highest_filled": -9.8, "lowest_empty": -2.9}}, "dipole_e_Å": 0.89, "positions_Å": "O121 10.51 3.51 14.92; O125 9.64 1.13 14.73; O127 12.09 1.51 14.76; F136 9.49 2.67 16.96; Al144 10.77 1.96 16.04; F149 10.54 0.27 16.77; F150 12.40 2.51 16.88"}, {"state": "the surface with 1 hfac on its Al atom and 1 F fewer", "formula": "Al₅₆C₅HO₇₂F₃₃", "other_starts_relaxed_by_dft_lie_higher_by_eV": [0.02, 0.02, 0.02, 1.11, 1.12, 1.29, 1.29], "bonded_neighbours_Å": {"Al144": "F136 1.78, O166 1.84, O127 1.86, O121 1.89, O125 1.92, O154 1.99"}, "bonds_that_tie_it_to_the_surface_Å": {"Al144": [1.78, 1.86, 1.89, 1.92]}, "ligands'_bonds_to_metal_atoms_Å": ["hfac: O154–Al143 1.87, O154–Al144 1.99, O166–Al144 1.84"], "rise_from_its_starting_place_Å": 0.03, "bader_charges_e": {"Al144": 2.61, "O154": -1.42, "O166": -1.31, "sum over the ligands": -0.88}, "gap_eV": {"r²SCAN+rVV10": 3.0, "HSE06-D3(BJ)": 4.22}, "band_edges_from_the_vacuum_eV": {"r²SCAN+rVV10": {"highest_filled": -8.2, "lowest_empty": -5.2}, "HSE06-D3(BJ)": {"highest_filled": -9.09, "lowest_empty": -4.87}}, "dipole_e_Å": 1.5, "positions_Å": "O121 10.53 3.48 14.92; O125 9.68 1.11 14.73; O127 12.22 1.41 15.11; F136 9.25 2.60 16.84; Al143 9.87 -0.61 15.30; Al144 10.74 1.99 16.07; O154 10.38 0.22 16.89; C155 10.89 -0.25 18.00; C156 10.54 -1.72 18.27; F157 9.96 -2.22 17.14; F158 9.66 -1.82 19.26; F159 11.60 -2.44 18.55; C160 11.66 0.47 18.85; C161 12.02 1.81 18.58; C162 12.83 2.57 19.64; F163 11.96 3.06 20.54; F164 13.67 1.76 20.27; F165 13.50 3.58 19.11; O166 11.68 2.48 17.58; H167 12.06 -0.01 19.74"}, {"state": "Hhfac", "formula": "C₅H₂O₂F₆", "bonded_neighbours_Å": {"H1": "O14 1.01"}, "bader_charges_e": {"H1": 0.65, "O14": -1.16}}, {"state": "HF", "formula": "HF", "bonded_neighbours_Å": {"H1": "F2 0.92"}, "bader_charges_e": {"H1": 0.72, "F2": -0.72}}, {"state": "the surface without its Al atom and 3 F", "formula": "Al₅₅O₇₀F₂₅", "other_starts_relaxed_by_dft_lie_higher_by_eV": [0.55, 0.56, 0.66, 0.76, 0.76, 0.93], "bonded_neighbours_Å": {"O125": "Al143 1.69, Al119 1.81, Al106 1.92", "O127": "Al144 1.74, Al113 1.78, Al106 1.87", "O121": "Al141 1.74, Al117 1.78, Al106 1.86", "Al141": "F147 1.64, F134 1.88, O133 1.74, O121 1.74", "Al143": "O125 1.69, O120 1.70, O129 1.71", "F148": "Al144 1.64", "Al119": "O133 1.77, O125 1.81, O88 1.90, O101 1.94, O98 2.00, F136 1.81", "F136": "Al119 1.81, Al110 1.83"}, "gap_eV": {"r²SCAN+rVV10": 5.66, "HSE06-D3(BJ)": 6.65}, "dipole_e_Å": 0.97, "positions_Å": "Al119 8.04 1.61 13.92; O121 10.47 3.60 14.77; O125 9.54 1.13 14.81; O127 12.18 1.55 14.78; F136 6.96 0.37 14.67; Al141 8.96 3.99 15.53; Al143 9.84 -0.53 15.00; F148 13.44 2.67 17.14"}, {"state": "AlF₂(hfac)", "formula": "AlC₅HO₂F₈", "bonded_neighbours_Å": {"Al1": "F2 1.64, F3 1.64, O16 1.82, O4 1.82"}, "bader_charges_e": {"Al1": 2.61, "F2": -0.87, "F3": -0.87, "O4": -1.31, "O16": -1.31}, "homo_lumo_gap_eV": {"r²SCAN+rVV10": 3.55, "HSE06-D3(BJ)": 4.41}, "positions_Å": "Al1 7.11 9.56 8.10; F2 6.33 9.22 9.50; F3 6.27 9.94 6.75; O4 8.37 10.83 8.40; C5 9.63 10.67 8.32; C6 10.43 11.94 8.63; F7 11.75 11.74 8.53; F8 10.09 12.91 7.77; F9 10.16 12.36 9.87; C10 10.29 9.49 7.99; C11 9.55 8.34 7.71; C12 10.28 7.04 7.35; F13 11.60 7.19 7.33; F14 9.97 6.09 8.24; F15 9.88 6.63 6.14; O16 8.29 8.24 7.72; H17 11.36 9.47 7.94"}, {"state": "AlF₃", "formula": "AlF₃", "bonded_neighbours_Å": {"Al1": "F4 1.63, F3 1.63, F2 1.63"}, "bader_charges_e": {"Al1": 2.6, "F4": -0.87}}]}, "run_times": ["r²SCAN+rVV10 relaxation in our DFT code, with the learned potential PET-MAD choosing the steps, 29 runs (150 to 167 atoms): 70 to 509 s each on 16 vCPUs (AMD EPYC, AMD EPYC 9755, Intel Xeon, Intel Xeon 6975P-C).", "r²SCAN+rVV10 single point in our DFT code, with a search for lower electronic states, 28 runs (150 to 167 atoms): 54 to 229 s each on 16 vCPUs (AMD EPYC, AMD EPYC 9755, Intel Xeon, Intel Xeon 6975P-C).", "search for low forms with the learned potential PET-MAD and D3(BJ), 9 runs (150 to 167 atoms): 1,798 to 7,473 s each on 16 vCPUs (AMD EPYC).", "search for low forms with the learned potential PET-MAD and D3(BJ), 2 runs (154 atoms): 2,964 to 3,187 s each on 32 vCPUs (AMD EPYC, Intel Xeon).", "rev-vdW-DF2 single point in our DFT code, with a search for lower electronic states, 4 runs (150 to 167 atoms): 95 to 126 s each on 16 vCPUs (AMD EPYC 9755, Intel Xeon).", "RPBE single point in our DFT code, with a search for lower electronic states, 4 runs (150 to 167 atoms): 43 to 79 s each on 16 vCPUs (AMD EPYC, AMD EPYC 9755).", "HSE06-D3(BJ) single point in our DFT code, with a search for lower electronic states, 3 runs (150 to 154 atoms): 13 to 21 s each on one H100.", "ωB97M-V single point in our DFT code, with a search for lower electronic states, 3 runs (150 to 154 atoms): 32 to 36 s each on one H100.", "HSE06-D3(BJ) single point in our DFT code, with a search for lower electronic states (167 atoms): 404 s on 16 vCPUs (AMD EPYC).", "ωB97M-V single point in our DFT code, with a search for lower electronic states (167 atoms): 1,259 s on 16 vCPUs (AMD EPYC).", "search for a molecule's low forms with the learned potential OrbMol-v2, 4 runs (2 to 17 atoms): 16 to 102 s each on 8 vCPUs (AMD EPYC).", "r²SCAN+rVV10 relaxation of a molecule in our DFT code, with the learned potential OrbMol-v2 choosing the steps, 4 runs (2 to 17 atoms): 12 to 27 s each on 16 vCPUs (AMD EPYC).", "r²SCAN+rVV10 single point of a molecule in our DFT code, with a search for lower electronic states, 2 runs (15 to 17 atoms): 29 to 34 s each on 16 vCPUs (AMD EPYC).", "rev-vdW-DF2 single point of a molecule in our DFT code, with a search for lower electronic states, 2 runs (15 to 17 atoms): 20 to 24 s each on 16 vCPUs (AMD EPYC).", "RPBE single point of a molecule in our DFT code, with a search for lower electronic states, 2 runs (15 to 17 atoms): 13 to 14 s each on 16 vCPUs (AMD EPYC).", "HSE06-D3(BJ) single point of a molecule in our DFT code, with a search for lower electronic states, 2 runs (15 to 17 atoms): 11 to 19 s each on one H200.", "ωB97M-V single point of a molecule in our DFT code, with a search for lower electronic states (15 atoms): 22 s on one H200.", "r²SCAN+rVV10 single point of a molecule in our DFT code, with a search for lower electronic states, 2 runs (2 to 4 atoms): 29 to 32 s each on 8 vCPUs (AMD EPYC).", "rev-vdW-DF2 single point of a molecule in our DFT code, with a search for lower electronic states, 2 runs (2 to 4 atoms): 18 s each on 8 vCPUs (AMD EPYC).", "RPBE single point of a molecule in our DFT code, with a search for lower electronic states, 2 runs (2 to 4 atoms): 9 to 10 s each on 8 vCPUs (AMD EPYC).", "HSE06-D3(BJ) single point of a molecule in our DFT code, with a search for lower electronic states, 2 runs (2 to 4 atoms): 19 to 20 s each on 8 vCPUs (AMD EPYC).", "ωB97M-V single point of a molecule in our DFT code, with a search for lower electronic states, 2 runs (2 to 4 atoms): 63 to 66 s each on 8 vCPUs (AMD EPYC).", "ωB97M-V single point of a molecule in our DFT code, with a search for lower electronic states (17 atoms): 25 s on one H100."]}